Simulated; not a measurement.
{"formula": "TbMnO4", "space_group": "I4_1/amd", "property": "band gap", "method": {"name": "HSE06, without phonons or spin–orbit coupling", "program": "our DFT code", "known_error": "In our tests on 44 magnetic insulators of 3d metals, HSE06 missed the measured gap, mostly an edge of absorption, by 0.7 eV on average, and was usually too wide."}, "notes": ["HSE06's band edges were sought on its k-mesh, at points where the ground state's bands lie at or near their edges, and where its own levels pointed to a narrower gap. So a place that symmetry doesn't fix is usually taken from those bands, and is only rough.", "Real 4f levels can lie within the gap, and absorb light below it.", "Excitations within a partly filled d shell can absorb light far below this gap.", "Coordinates of k are in the reciprocal axes of the conventional cell.", "The remaining notes are on the crystal's structure and ground state.", "Tb is calculated as trivalent, with its 4f electrons held in the core, so their moment and levels are left out. Its PAW file is pslibrary's, regenerated with an added f projector that was set by agreement with VASP.", "r²SCAN+U can choose the wrong magnetic order, or give one to a crystal that really has none."], "caution": "The crystal's structure or ground state is in some doubt; see the notes after the results.", "values": {"band_gap_eV": 3.13, "gap_type": "indirect", "valence_top_at": "zone-boundary point k = (1, 0, 0)", "conduction_bottom_at": "Γ", "least_direct_gap_eV": 3.27, "least_direct_gap_at": "near k = (0, 0, 0.76)", "sizes_of_the_largest_moments_within_atomic_spheres_μB": {"Mn": 1.55}}, "structure": {"origin_choice": 2, "cell": {"a": 7.129, "c": 6.227}, "sites": [["Tb", "4a", 0, 0.75, 0.125], ["Mn", "4b", 0, 0.25, 0.375], ["O", "16h", 0, 0.0694, 0.1999]], "relaxed_in": "r²SCAN+U (U = 1.7 eV on Mn)", "starting_structure": "a calculated one, made by putting other elements into a structure from the Materials Project or the Crystallography Open Database and relaxing it with the learned potential PET-OMat"}, "ground_state": {"method": "r²SCAN+U", "program": "our DFT code", "energy_above_hull_meV_per_atom": 118, "band_gap_eV": 1.74, "magnetic_order_without_4f_moments": "antiferromagnetic"}, "notes_on_the_results": {"notes": ["The remaining notes are on the crystal's structure and ground state.", "Tb's filled 4f level can really lie above the anions' bands, and narrow the gap greatly. Tb₂O₃'s measured optical gap is 3.8 eV (quoted by Gillen et al., arXiv:1208.0503), while in our test HSE06 gave 5.1 with Tb's 4f shell frozen.", "In rougher runs, whose k-points may differ, another magnetic order lies only 1.3 meV per Mn above the one that is given, and has a gap in r²SCAN+U that is about 0.3 eV narrower."]}, "run_times": {"this_property": ["Our DFT code, HSE06 single point with band energies (12 atoms, 45 k-points, bands at 7 k-points, spin-polarised): 1.9 min on 16 vCPUs (AMD EPYC)."]}}